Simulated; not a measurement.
{"formula": "C7HClKNO4", "space_group": "P2_1/c", "property": "orbital make-up of the electronic states", "method": {"name": "r²SCAN+rVV10, with Löwdin's projections of the states", "program": "our DFT code", "known_error": "In our tests on 61 crystals, our DFT code and VASP agreed within 0.05 eV on a centre and 1 point on a share nine times in ten, but another choice of orbitals often changes a share by 10 to 60% of itself, and typically moves a centre by 0.1 eV, or by 0.3 for an early metal's d and 0.7 for a metal's p."}, "notes": ["Our DFT code projects the states on free atoms' orbitals, made orthogonal by Löwdin's method, and our own script averages over energy, so counts and shares are approximate.", "A shell's centre is the mean energy of the middle 80% of its filled states, over all its element's atoms, and its marks are the means around their 10% and 90% points. Its count includes its share of the bonds, so a formally empty shell has one too.", "Energies are from the valence-band top, and states are counted down to −12 eV, or −17 for K 3p. A shell may have gaps between its marks, so its centre is a mean and needn't be a level. Weight in a distant band can pull a mark far out, and the centre too.", "The shares of the highest filled and the lowest empty state are means over any states that are degenerate with them. Those within 0.3 eV can differ, since a flatter band nearby can outweigh that state.", "The rest of the states lies in shells that aren't named, such as most elements' outer s, or in no orbital, as between the atoms. Most metals' empty p shells aren't projected on, so their neighbours' counts and shares take in part of that weight.", "The remaining notes are on the crystal's structure and ground state.", "The gap in r²SCAN+rVV10 is typically 20 to 30% too narrow, by our tests."], "caution": "Some of these results are doubtful; see the notes after them.", "values": {"filled_shells": {"K 3p": {"electrons_per_atom": 6.0, "centre_eV": -11.58, "lower_mark_eV": -11.6, "upper_mark_eV": -11.5}, "C 2p": {"electrons_per_atom": 2.3, "centre_eV": -5.68, "lower_mark_eV": -10.0, "upper_mark_eV": -1.1}, "O 2p": {"electrons_per_atom": 4.6, "centre_eV": -3.96, "lower_mark_eV": -7.9, "upper_mark_eV": -0.9}, "N 2p": {"electrons_per_atom": 3.6, "centre_eV": -3.45, "lower_mark_eV": -4.4, "upper_mark_eV": -1.6}, "H 1s": {"electrons_per_atom": 0.3, "centre_eV": -8.71, "lower_mark_eV": -10.7, "upper_mark_eV": -3.8}, "Cl 3p": {"electrons_per_atom": 5.0, "centre_eV": -3.35, "lower_mark_eV": -6.6, "upper_mark_eV": -1.3}}, "shares_within_0.3_eV_of_the_valence_band_top_percent": {"C 2p": 51, "O 2p": 25, "Cl 3p": 12, "N 2p": 10, "the rest": 1}, "shares_within_0.3_eV_of_the_conduction_band_bottom_percent": {"C 2p": 52, "O 2p": 44, "N 2p": 1, "Cl 3p": 1, "the rest": 3}, "shares_of_the_highest_filled_state_percent": {"C 2p": 52, "O 2p": 20, "N 2p": 17, "Cl 3p": 10, "the rest": 1}, "shares_of_the_lowest_empty_state_percent": {"C 2p": 50, "O 2p": 44, "Cl 3p": 1, "the rest": 4}}, "structure": {"cell": {"a": 6.958, "b": 16.977, "c": 6.784, "beta": 101.19}, "sites": [["K", "4e", 0.1503, 0.0617, 0.2805], ["C", "4e", 0.1781, 0.7011, 0.5121], ["C", "4e", 0.2107, 0.6555, 0.0253], ["C", "4e", 0.2729, 0.6202, 0.5721], ["C", "4e", 0.2907, 0.7306, 0.0726], ["C", "4e", 0.4251, 0.1856, 0.7617], ["C", "4e", 0.4693, 0.6184, 0.687], ["C", "4e", 0.4869, 0.7346, 0.1846], ["O", "4e", 0.0077, 0.6995, 0.4144], ["O", "4e", 0.1756, 0.561, 0.5207], ["O", "4e", 0.2458, 0.1826, 0.6588], ["O", "4e", 0.41, 0.1768, 0.2572], ["N", "4e", 0.1468, 0.5931, 0.9858], ["H", "4e", 0.177, 0.2346, 0.6418], ["Cl", "4e", 0.4286, 0.0285, 0.7379]], "relaxed_in": "r²SCAN+rVV10", "starting_structure": "a measured one from the Crystallography Open Database"}, "ground_state": {"method": "r²SCAN+rVV10", "program": "our DFT code", "energy_above_hull_meV_per_atom": 339, "magnetic_order": "none"}, "notes_on_the_results": {"notes": ["What a shell has below the lowest energy that is counted, as in the 2s bands of N, O and F, is left out, so its count can be short. That limit may run through a band here, so the marks and centres of H 1s may depend on it.", "The highest energy at which K 3p holds most of the states is −11.53 eV, and the next band begins 0.40 eV above that.", "The remaining notes are on the crystal's structure and ground state.", "Its volume ends 6% smaller than in the measured structure from which it began."]}, "run_times": {"this_property": ["Our DFT code, r²SCAN+rVV10 single point with density of states (60 atoms, 48 k-points, 288-point k-mesh for the density of states): 3.7 min on 16 vCPUs (AMD EPYC)."]}}